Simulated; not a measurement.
{"formula": "CaLaMg4", "space_group": "F-43m", "property": "relaxed structure and formation energy", "method": {"name": "r²SCAN", "program": "dft", "known_error": "On alloys and other crystals with few anions or none in our tests, it missed measured formation enthalpies by 0.05 eV per atom and volumes by 1.5% on average. Its competing phases and elements may have used any of our builds. Put on one zero, their energies agreed within 0.13 meV per atom in nine of ten, but about one magnetic run in fifty ended in another state."}, "notes": ["A learned potential took the relaxation's first steps, and DFT finished it. No distortion of lower symmetry was looked for, except any that an order of spins or orbitals brings, so the crystal may be unstable against one.", "The hull is built from a list of measured and predicted phases of these elements, in the same method. Most of those were relaxed by a learned potential and then loosely by DFT, which in a few left the potential's cell as it was.", "The states at the Fermi level are averaged over about 0.1 eV.", "The formation energy is relative to fcc Ca, double hcp La and hcp Mg.", "Our list of phases has no other structure of this formula, so none was compared."], "structure": {"cell": {"a": 8.789}, "sites": [["Ca", "4a", 0, 0, 0], ["La", "4c", 0.25, 0.25, 0.25], ["Mg", "16e", 0.6242, 0.6242, 0.6242]], "relaxed_in": "r²SCAN", "before_relaxation": {"source": "a calculated one from the Alexandria database", "space_group": "F-43m", "cell": {"a": 8.781}, "sites": [["Ca", "4a", 0, 0, 0], ["La", "4c", 0.25, 0.25, 0.25], ["Mg", "16e", 0.6242, 0.6242, 0.6242]]}}, "values": {"formation_energy_eV_per_atom": -0.136, "energy_above_hull_meV_per_atom": 5, "cohesive_energy_eV_per_atom": 2.28, "band_gap_eV": 0.0, "states_at_fermi_level_per_eV_per_atom": 0.53, "unenhanced_sommerfeld_coefficient_mJ_per_K2_per_mol_of_atoms": 1.25, "density_g_per_cm3": 2.7, "volume_Å3_per_atom": 28.29, "magnetic_order": "none", "dimensions_of_bonding": 3, "is_polar": false, "nearest_neighbours_Å": {"Mg–Mg": 3.09, "La–Mg": 3.64, "Ca–Mg": 3.65}, "neighbours": {"Ca": "12 Mg at 3.65 Å and 4 La at 3.81 Å", "La": "12 Mg at 3.64 Å and 4 Ca at 3.81 Å", "Mg": "6 Mg (3 at 3.09 and 3 at 3.13 Å), 3 La at 3.64 Å and 3 Ca at 3.65 Å [icosahedron]"}, "lowest_mixture_of_other_formulas": [{"formula": "CaMg2", "space_group": "P6_3/mmc", "share_of_atoms": 0.5, "formation_energy_eV_per_atom": -0.131, "structure_is_from": "the Materials Project"}, {"formula": "LaMg2", "space_group": "Fd-3m", "share_of_atoms": 0.5, "formation_energy_eV_per_atom": -0.15, "structure_is_from": "the Materials Project"}], "energy_above_that_mixture_meV_per_atom": 5}, "notes_on_the_results": {"notes": ["The relaxed crystal is itself among the listed phases, one from Alexandria.", "No lower state came from starting with parallel or opposed spins."]}, "run_times": {"relaxation_and_ground_state": ["The learned potential PET-MAD, first guess at the structure, which DFT may not use (6 atoms): 11 s on 4 vCPUs (Intel Xeon).", "r²SCAN single point, 7 runs: from 6 s (6 atoms, 6×6×6 k-mesh, light settings) to 18 s (12 atoms, 108 k-points, spin-polarised, light settings) on 4 vCPUs (AMD EPYC), summing to 72 s.", "r²SCAN relaxation (6 atoms, 6×6×6 k-mesh, 4 steps): 9 s on 4 vCPUs (AMD EPYC).", "r²SCAN single point with band energies (6 atoms, 7×7×7 k-mesh, bands at 68 k-points): 14 s on 4 vCPUs (AMD EPYC).", "Together these used 7.1 vCPU-minutes."]}}